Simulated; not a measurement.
{"material": "amorphous AlN on InAs", "family": "amorphous insulators on silicon, germanium and other cubic channels", "design": {"channel": "InAs", "host": "Al", "guest": "Al", "share": 0.4, "nitrogen": 1}, "what": "one periodic stack of amorphous AlN and InAs(001), with two interfaces", "formula": "Al109In48As40N117", "method": "A stack is periodic, with two abrupt interfaces on InAs(001), and has no native oxide, interlayer, hydrogen or fixed charge. Both of the channel's faces end in In. The insulator has just enough extra anions to take the electrons of the faces' cut bonds. The insulator was melted and quenched between the faces by the learned potential PET-MAD, with every mass set to 25 u, under restraints that keep the channel whole, its back bonds free of anions, the anions apart and the film unpolarised. Then r²SCAN relaxed it for up to about eight steps at one k-point, with the channel's inner planes held, and lined up the two sides by the potentials at their atoms. The insulator's edges are medians over 6 cells of the glass alone, which PET-MAD quenched and r²SCAN relaxed. They are from PBE0 with 1/ε∞ of exact exchange, in one snapshot of PET-MAD's zero-point and 300 K vibrations. The channel's edges are HSE06's at r²SCAN's lattice, with the valence edge raised as spin–orbit coupling raises r²SCAN's. The code is our DFT code, but for the channel's lattice and spin–orbit shift and the glass's ε∞, which are VASP's.", "check_against_measurements": {"summary": "This method failed its check, against internal photoemission from one group on 12 channels and photoemission from seven groups on silicon. Between channels, a change in the insulator's conduction edge over the channel's valence edge was 0.68 eV off (root mean square), where 0.5 was allowed and predicting no change gives 0.70. A change of insulator was 0.69 eV off for electrons, against 0.64, and 0.87 for holes, against 0.92. Without silica, both were about twice as far off as predicting no change. Against internal photoemission, the conduction edges of insulators other than silica lay 0.5 eV too low on silicon, on average, and 0.5 eV too high on germanium. Barriers for holes were 0.7 eV too high on average, and Al₂O₃'s and HfO₂'s on silicon 0.9 to 2.3 eV too high. Nine of the alloy channels weren't compared, SiGe among them. The channel's gap, which the barrier for electrons subtracts, is unchecked, as are the density, the permittivity and the bonds.", "properties": {}}, "caveats": ["The potential feels no long-range field, and it sets where the ions near the interface end up, and so the interface's dipole. Melting eight pairs again in r²SCAN moved their mean barriers by up to 0.7 eV, and the standard errors leave that out.", "A stack has a gap if r²SCAN gives it over 0.3 eV at its one k-point. The others are averaged in, and the mean is unsound if they are the majority.", "By our own rule, a cell is partly crystallised if its cations' strongest Bragg peak is over half a perfect crystal's. Glassy ones have 0.15 to 0.4 of it, and some lie between.", "The hybrid's gaps of these glasses can miss those of real films by about 2 eV either way. Silica's is 9.9 eV against a measured 8.9 (Afanas'ev and Stesmans, 2000)."], "this_stack": {"electron_barrier_ev": 3.058, "hole_barrier_ev": 0.344, "r2scan_gap_at_one_k_point_ev": 0.186}, "mean_of_all_stacks": {"electron_barrier_ev": 2.413, "hole_barrier_ev": 0.99, "percent_with_a_gap": 70.0}, "partly_crystallised": false, "strongest_bragg_peak_of_the_cations": 0.285, "mean_atom_of_the_channel_faces": {"bonds_to_insulator_anions": 1.75, "bonds_to_insulator_cations": 0.688, "bonds_along_the_face": 0.0, "share_with_under_four_bonds": 0.25}, "largest_force_left_ev_angstrom": 0.088, "quench_ps": 13.8, "structure_from_learned_potential": {"lattice_angstrom": [[12.219, 0.0, 0.0], [0.0, 12.219, 0.0], [0.0, 0.0, 35.886]], "sites_fractional": [["In", 0.9463, 0.0246, 0.4425], ["In", 0.2369, 0.2827, 0.4206], ["In", 0.026, 0.5442, 0.4272], ["In", 0.2513, 0.7658, 0.4261], ["In", 0.5264, 0.0078, 0.4198], ["In", 0.7207, 0.2562, 0.4161], ["In", 0.6069, 0.511, 0.4462], ["In", 0.7495, 0.7429, 0.4108], ["As", 0.1213, 0.4003, 0.3773], ["As", 0.3636, 0.1281, 0.3888], ["As", 0.1067, 0.8963, 0.3925], ["As", 0.3883, 0.6279, 0.3912], ["As", 0.6117, 0.4036, 0.3806], ["As", 0.8763, 0.1391, 0.3851], ["As", 0.6279, 0.8785, 0.3741], ["As", 0.8921, 0.6266, 0.3777], ["In", 0.007, 0.2566, 0.3395], ["In", 0.2408, 0.998, 0.3433], ["In", 0.0147, 0.7662, 0.3403], ["In", 0.2677, 0.5176, 0.3407], ["In", 0.4909, 0.2492, 0.3414], ["In", 0.7615, 0.01, 0.3385], ["In", 0.4911, 0.7412, 0.3397], ["In", 0.7553, 0.5042, 0.3381], ["As", 0.125, 0.125, 0.2979], ["As", 0.375, 0.375, 0.2979], ["As", 0.125, 0.625, 0.2979], ["As", 0.375, 0.875, 0.2979], ["As", 0.625, 0.125, 0.2979], ["As", 0.875, 0.375, 0.2979], ["As", 0.625, 0.625, 0.2979], ["As", 0.875, 0.875, 0.2979], ["In", 0.0, 0.0, 0.2554], ["In", 0.25, 0.25, 0.2554], ["In", 0.0, 0.5, 0.2554], ["In", 0.25, 0.75, 0.2554], ["In", 0.5, 0.0, 0.2554], ["In", 0.75, 0.25, 0.2554], ["In", 0.5, 0.5, 0.2554], ["In", 0.75, 0.75, 0.2554], ["As", 0.125, 0.375, 0.2128], ["As", 0.375, 0.125, 0.2128], ["As", 0.125, 0.875, 0.2128], ["As", 0.375, 0.625, 0.2128], ["As", 0.625, 0.375, 0.2128], ["As", 0.875, 0.125, 0.2128], ["As", 0.625, 0.875, 0.2128], ["As", 0.875, 0.625, 0.2128], ["In", 0.0, 0.25, 0.1702], ["In", 0.25, 0.0, 0.1702], ["In", 0.0, 0.75, 0.1702], ["In", 0.25, 0.5, 0.1702], ["In", 0.5, 0.25, 0.1702], ["In", 0.75, 0.0, 0.1702], ["In", 0.5, 0.75, 0.1702], ["In", 0.75, 0.5, 0.1702], ["As", 0.125, 0.125, 0.1277], ["As", 0.375, 0.375, 0.1277], ["As", 0.125, 0.625, 0.1277], ["As", 0.375, 0.875, 0.1277], ["As", 0.625, 0.125, 0.1277], ["As", 0.875, 0.375, 0.1277], ["As", 0.625, 0.625, 0.1277], ["As", 0.875, 0.875, 0.1277], ["In", 0.9985, 0.0006, 0.0877], ["In", 0.2585, 0.2464, 0.0823], ["In", 0.0094, 0.492, 0.0855], ["In", 0.2492, 0.7526, 0.0826], ["In", 0.5072, 0.9955, 0.0865], ["In", 0.7485, 0.249, 0.0848], ["In", 0.4875, 0.5188, 0.0832], ["In", 0.7617, 0.7402, 0.0864], ["As", 0.1506, 0.3955, 0.0402], ["As", 0.3936, 0.1106, 0.04], ["As", 0.1132, 0.8769, 0.0411], ["As", 0.3753, 0.6521, 0.03], ["As", 0.6298, 0.4042, 0.0417], ["As", 0.8797, 0.1229, 0.0447], ["As", 0.6555, 0.8821, 0.0445], ["As", 0.9008, 0.6323, 0.0425], ["In", 0.0183, 0.2564, 0.0117], ["In", 0.2421, 0.9969, 0.0007], ["In", 0.0135, 0.754, 0.9901], ["In", 0.2454, 0.5305, 0.9781], ["In", 0.4884, 0.361, 0.991], ["In", 0.8085, 0.9654, 0.9984], ["In", 0.5015, 0.8212, 0.0007], ["In", 0.7469, 0.5482, 0.0031], ["Al", 0.6151, 0.243, 0.9148], ["Al", 0.5038, 0.4995, 0.616], ["Al", 0.6531, 0.0909, 0.6269], ["N", 0.237, 0.4115, 0.6813], ["Al", 0.5107, 0.7068, 0.6621], ["Al", 0.8924, 0.4714, 0.7967], ["Al", 0.9465, 0.5419, 0.7073], ["N", 0.8675, 0.2424, 0.6736], ["N", 0.9674, 0.087, 0.8167], ["N", 0.3317, 0.6517, 0.8248], ["Al", 0.4827, 0.7528, 0.7933], ["N", 0.8057, 0.5109, 0.5222], ["N", 0.583, 0.9126, 0.4726], ["N", 0.9316, 0.9485, 0.879], ["N", 0.7178, 0.9451, 0.8291], ["Al", 0.0197, 0.3134, 0.9196], ["Al", 0.7107, 0.8335, 0.4876], ["N", 0.3587, 0.8091, 0.7669], ["Al", 0.4444, 0.8602, 0.7302], ["Al", 0.8233, 0.7196, 0.8051], ["Al", 0.985, 0.8038, 0.8672], ["Al", 0.2986, 0.978, 0.5134], ["N", 0.5046, 0.951, 0.957], ["Al", 0.6689, 0.0427, 0.4795], ["Al", 0.6693, 0.5862, 0.7929], ["N", 0.7481, 0.0241, 0.6596], ["N", 0.6142, 0.143, 0.4433], ["N", 0.9792, 0.7913, 0.6614], ["Al", 0.8812, 0.9572, 0.8268], ["Al", 0.5791, 0.2462, 0.4822], ["Al", 0.3089, 0.1775, 0.5655], ["Al", 0.4525, 0.5155, 0.519], ["Al", 0.7194, 0.6351, 0.5114], ["N", 0.2345, 0.1045, 0.6028], ["N", 0.6006, 0.0969, 0.895], ["Al", 0.2951, 0.0992, 0.7337], ["N", 0.2737, 0.1373, 0.5118], ["N", 0.4405, 0.4209, 0.7199], ["N", 0.3198, 0.5982, 0.7301], ["N", 0.5721, 0.8317, 0.7577], ["N", 0.1683, 0.659, 0.6637], ["Al", 0.6844, 0.1654, 0.7516], ["N", 0.4606, 0.3327, 0.5011], ["Al", 0.3204, 0.0853, 0.6448], ["N", 0.3024, 0.1309, 0.9589], ["N", 0.5883, 0.6388, 0.7015], ["Al", 0.844, 0.3941, 0.4851], ["Al", 0.2217, 0.754, 0.8348], ["Al", 0.4991, 0.326, 0.5527], ["N", 0.0461, 0.4412, 0.5425], ["Al", 0.1791, 0.2733, 0.6716], ["Al", 0.2743, 0.3086, 0.7908], ["Al", 0.0507, 0.9164, 0.6468], ["Al", 0.8767, 0.7334, 0.6933], ["N", 0.6283, 0.1382, 0.5173], ["N", 0.7619, 0.8291, 0.6988], ["N", 0.8006, 0.9586, 0.4779], ["N", 0.8621, 0.4116, 0.6057], ["N", 0.0849, 0.2776, 0.6304], ["Al", 0.1263, 0.3459, 0.576], ["N", 0.6956, 0.3584, 0.4708], ["N", 0.9172, 0.6853, 0.8969], ["Al", 0.662, 0.9288, 0.7807], ["Al", 0.2763, 0.4516, 0.7306], ["N", 0.644, 0.4941, 0.6304], ["Al", 0.9436, 0.1803, 0.5333], ["Al", 0.8869, 0.0949, 0.6588], ["N", 0.3465, 0.4005, 0.9616], ["N", 0.4332, 0.962, 0.5345], ["N", 0.9631, 0.3427, 0.8113], ["N", 0.1786, 0.9559, 0.5423], ["Al", 0.71, 0.2701, 0.6775], ["N", 0.1548, 0.7486, 0.7872], ["N", 0.9841, 0.04, 0.6236], ["N", 0.0543, 0.2108, 0.7439], ["Al", 0.1302, 0.0937, 0.5245], ["N", 0.1273, 0.6539, 0.9505], ["N", 0.9458, 0.8753, 0.5492], ["N", 0.5827, 0.8166, 0.6316], ["N", 0.4846, 0.0978, 0.6458], ["N", 0.7819, 0.4613, 0.8749], ["Al", 0.3127, 0.6557, 0.6806], ["N", 0.4965, 0.0765, 0.8276], ["Al", 0.662, 0.8136, 0.858], ["N", 0.8572, 0.2961, 0.5253], ["Al", 0.2325, 0.9493, 0.5929], ["Al", 0.0694, 0.7224, 0.6261], ["Al", 0.8672, 0.7611, 0.5717], ["N", 0.1496, 0.0743, 0.8856], ["Al", 0.2628, 0.5194, 0.4649], ["N", 0.927, 0.4452, 0.7455], ["Al", 0.6553, 0.0841, 0.8454], ["N", 0.5072, 0.2281, 0.9522], ["N", 0.3863, 0.3802, 0.8172], ["N", 0.5904, 0.5492, 0.5039], ["Al", 0.1489, 0.5061, 0.6513], ["Al", 0.0992, 0.0351, 0.7137], ["N", 0.9413, 0.0404, 0.7049], ["Al", 0.4627, 0.1901, 0.7937], ["N", 0.3977, 0.7819, 0.6875], ["N", 0.1858, 0.4092, 0.7671], ["Al", 0.6692, 0.7422, 0.7294], ["Al", 0.2123, 0.7642, 0.9232], ["Al", 0.2444, 0.7004, 0.5033], ["N", 0.7194, 0.7675, 0.5397], ["Al", 0.7947, 0.7227, 0.9313], ["N", 0.7088, 0.8454, 0.9084], ["Al", 0.4785, 0.5676, 0.7322], ["N", 0.4184, 0.3593, 0.6287], ["N", 0.9698, 0.4147, 0.4604], ["N", 0.2296, 0.136, 0.6859], ["Al", 0.878, 0.2106, 0.8042], ["Al", 0.0947, 0.5763, 0.5652], ["N", 0.3666, 0.9912, 0.8893], ["N", 0.9608, 0.4521, 0.9304], ["N", 0.7781, 0.0435, 0.9454], ["Al", 0.5555, 0.3295, 0.7299], ["N", 0.931, 0.6033, 0.8154], ["Al", 0.0979, 0.128, 0.7869], ["Al", 0.0804, 0.3285, 0.8408], ["Al", 0.725, 0.8698, 0.6505], ["N", 0.4164, 0.5799, 0.6504], ["N", 0.1229, 0.8513, 0.6061], ["Al", 0.8449, 0.9259, 0.9198], ["Al", 0.4505, 0.0978, 0.9709], ["Al", 0.6595, 0.3225, 0.8171], ["Al", 0.9974, 0.0895, 0.8711], ["N", 0.3417, 0.9356, 0.6293], ["N", 0.164, 0.6257, 0.4527], ["N", 0.4524, 0.4739, 0.5676], ["N", 0.0709, 0.1985, 0.5577], ["N", 0.175, 0.224, 0.8201], ["N", 0.6025, 0.9949, 0.5887], ["N", 0.7281, 0.6984, 0.4645], ["N", 0.3414, 0.5861, 0.4992], ["Al", 0.81, 0.4511, 0.9268], ["Al", 0.3533, 0.265, 0.9382], ["N", 0.1439, 0.6994, 0.54], ["N", 0.5858, 0.2603, 0.7777], ["N", 0.2461, 0.9034, 0.9481], ["Al", 0.4541, 0.1141, 0.8776], ["N", 0.7209, 0.6764, 0.8418], ["Al", 0.686, 0.5335, 0.6785], ["Al", 0.5005, 0.236, 0.6216], ["Al", 0.0892, 0.7565, 0.6964], ["N", 0.7499, 0.2101, 0.8351], ["N", 0.7336, 0.4439, 0.7939], ["N", 0.3599, 0.7433, 0.9097], ["N", 0.1352, 0.3274, 0.8876], ["Al", 0.0864, 0.1454, 0.6057], ["Al", 0.7076, 0.3794, 0.6058], ["Al", 0.4364, 0.3636, 0.864], ["Al", 0.8951, 0.4262, 0.5545], ["Al", 0.4174, 0.9362, 0.841], ["Al", 0.7384, 0.2081, 0.5437], ["N", 0.6573, 0.2445, 0.6286], ["N", 0.827, 0.597, 0.676], ["N", 0.9346, 0.8191, 0.8147], ["N", 0.7197, 0.0232, 0.7499], ["Al", 0.4239, 0.5277, 0.8178], ["N", 0.316, 0.8339, 0.4821], ["N", 0.6866, 0.3987, 0.7073], ["Al", 0.8993, 0.5486, 0.6314], ["N", 0.8768, 0.8294, 0.962], ["N", 0.27, 0.322, 0.5566], ["Al", 0.6402, 0.9817, 0.9273], ["Al", 0.5289, 0.0692, 0.5506], ["Al", 0.0475, 0.3549, 0.7609], ["N", 0.8006, 0.8558, 0.606], ["Al", 0.7852, 0.3844, 0.7457], ["Al", 0.2181, 0.212, 0.8701], ["Al", 0.6754, 0.4323, 0.5201], ["Al", 0.664, 0.8502, 0.5824], ["Al", 0.4602, 0.8707, 0.4964], ["Al", 0.893, 0.9816, 0.5176], ["N", 0.9907, 0.6859, 0.7292], ["Al", 0.8524, 0.1813, 0.9376], ["Al", 0.2479, 0.0415, 0.9238], ["N", 0.925, 0.2115, 0.8901], ["Al", 0.4287, 0.6841, 0.8686], ["N", 0.6524, 0.3369, 0.5583], ["N", 0.752, 0.2987, 0.9277], ["Al", 0.3878, 0.4325, 0.6711], ["N", 0.5852, 0.3338, 0.8696], ["N", 0.2196, 0.3721, 0.4734], ["N", 0.5181, 0.5985, 0.7828], ["Al", 0.3101, 0.2908, 0.5065], ["Al", 0.0769, 0.4036, 0.4942], ["N", 0.5092, 0.8079, 0.8434], ["N", 0.0002, 0.0776, 0.4963], ["N", 0.985, 0.2188, 0.9593], ["N", 0.3496, 0.2032, 0.7632], ["Al", 0.0133, 0.7063, 0.782], ["N", 0.4597, 0.1911, 0.5731], ["Al", 0.0928, 0.835, 0.5541], ["N", 0.8166, 0.2361, 0.756], ["N", 0.1819, 0.489, 0.6002], ["N", 0.4, 0.9981, 0.7131], ["N", 0.6048, 0.1953, 0.7077], ["Al", 0.8891, 0.9731, 0.5884], ["N", 0.4921, 0.5406, 0.8664], ["N", 0.138, 0.8012, 0.8768], ["N", 0.9674, 0.6439, 0.5941], ["N", 0.7467, 0.5822, 0.947], ["N", 0.2753, 0.9042, 0.8266], ["Al", 0.1999, 0.9436, 0.8664], ["Al", 0.4904, 0.9406, 0.6214], ["Al", 0.3202, 0.4277, 0.5894], ["Al", 0.3912, 0.8832, 0.9258], ["Al", 0.0107, 0.588, 0.9235], ["Al", 0.9217, 0.1895, 0.7222], ["Al", 0.5071, 0.0911, 0.6959], ["Al", 0.628, 0.4809, 0.8739], ["N", 0.8388, 0.0847, 0.5555], ["Al", 0.7976, 0.9744, 0.7105], ["N", 0.1769, 0.02, 0.7588], ["Al", 0.2823, 0.6784, 0.7714], ["Al", 0.9519, 0.343, 0.6445], ["N", 0.3645, 0.239, 0.8863], ["N", 0.753, 0.6782, 0.7639], ["Al", 0.2309, 0.8889, 0.7782], ["N", 0.1539, 0.9042, 0.6889], ["Al", 0.8058, 0.2955, 0.8756], ["Al", 0.8451, 0.5964, 0.8603], ["N", 0.0045, 0.4781, 0.6635], ["Al", 0.3043, 0.8935, 0.6767]]}, "structure_after_r2scan": {"lattice_angstrom": [[12.219, 0.0, 0.0], [0.0, 12.219, 0.0], [0.0, 0.0, 35.886]], "sites_fractional": [["In", 0.9364, 0.9988, 0.4435], ["In", 0.2219, 0.262, 0.422], ["In", 0.0127, 0.5161, 0.4283], ["In", 0.2386, 0.7399, 0.4286], ["In", 0.5154, 0.9903, 0.4192], ["In", 0.7112, 0.2385, 0.4189], ["In", 0.6056, 0.503, 0.4492], ["In", 0.7457, 0.7347, 0.4141], ["As", 0.1189, 0.3888, 0.3771], ["As", 0.3585, 0.1184, 0.3886], ["As", 0.1034, 0.8826, 0.3939], ["As", 0.3861, 0.6214, 0.3909], ["As", 0.6113, 0.3941, 0.3827], ["As", 0.8725, 0.1285, 0.3873], ["As", 0.6279, 0.8683, 0.3742], ["As", 0.8874, 0.619, 0.3797], ["In", 0.9999, 0.2488, 0.3405], ["In", 0.2345, 0.9905, 0.3439], ["In", 0.0086, 0.7588, 0.3417], ["In", 0.2642, 0.513, 0.3419], ["In", 0.4887, 0.247, 0.3426], ["In", 0.7578, 0.0058, 0.3398], ["In", 0.4867, 0.7365, 0.3402], ["In", 0.75, 0.499, 0.3395], ["As", 0.125, 0.125, 0.2979], ["As", 0.375, 0.375, 0.2979], ["As", 0.125, 0.625, 0.2979], ["As", 0.375, 0.875, 0.2979], ["As", 0.625, 0.125, 0.2979], ["As", 0.875, 0.375, 0.2979], ["As", 0.625, 0.625, 0.2979], ["As", 0.875, 0.875, 0.2979], ["In", 0.0, 0.0, 0.2554], ["In", 0.25, 0.25, 0.2554], ["In", 0.0, 0.5, 0.2554], ["In", 0.25, 0.75, 0.2554], ["In", 0.5, 0.0, 0.2554], ["In", 0.75, 0.25, 0.2554], ["In", 0.5, 0.5, 0.2554], ["In", 0.75, 0.75, 0.2554], ["As", 0.125, 0.375, 0.2128], ["As", 0.375, 0.125, 0.2128], ["As", 0.125, 0.875, 0.2128], ["As", 0.375, 0.625, 0.2128], ["As", 0.625, 0.375, 0.2128], ["As", 0.875, 0.125, 0.2128], ["As", 0.625, 0.875, 0.2128], ["As", 0.875, 0.625, 0.2128], ["In", 0.0, 0.25, 0.1702], ["In", 0.25, 0.0, 0.1702], ["In", 0.0, 0.75, 0.1702], ["In", 0.25, 0.5, 0.1702], ["In", 0.5, 0.25, 0.1702], ["In", 0.75, 0.0, 0.1702], ["In", 0.5, 0.75, 0.1702], ["In", 0.75, 0.5, 0.1702], ["As", 0.125, 0.125, 0.1277], ["As", 0.375, 0.375, 0.1277], ["As", 0.125, 0.625, 0.1277], ["As", 0.375, 0.875, 0.1277], ["As", 0.625, 0.125, 0.1277], ["As", 0.875, 0.375, 0.1277], ["As", 0.625, 0.625, 0.1277], ["As", 0.875, 0.875, 0.1277], ["In", 0.9982, 0.0, 0.087], ["In", 0.2576, 0.2439, 0.0816], ["In", 0.0105, 0.4896, 0.0851], ["In", 0.2495, 0.7497, 0.0822], ["In", 0.508, 0.9946, 0.0858], ["In", 0.7491, 0.2457, 0.0844], ["In", 0.4887, 0.5153, 0.0826], ["In", 0.7616, 0.7392, 0.0862], ["As", 0.1447, 0.3866, 0.039], ["As", 0.3865, 0.1038, 0.04], ["As", 0.104, 0.8647, 0.0417], ["As", 0.3686, 0.6375, 0.0305], ["As", 0.6235, 0.3895, 0.042], ["As", 0.872, 0.1137, 0.0438], ["As", 0.6488, 0.8735, 0.0442], ["As", 0.896, 0.6251, 0.0432], ["In", 0.0094, 0.2486, 0.0094], ["In", 0.2332, 0.981, 0.0008], ["In", 0.0076, 0.7383, 0.9892], ["In", 0.2373, 0.51, 0.9768], ["In", 0.4805, 0.3342, 0.9925], ["In", 0.8022, 0.9476, 0.9978], ["In", 0.495, 0.8012, 0.0011], ["In", 0.7439, 0.5319, 0.0045], ["Al", 0.6043, 0.2177, 0.9144], ["Al", 0.487, 0.4649, 0.6183], ["Al", 0.6362, 0.0576, 0.629], ["N", 0.2196, 0.3772, 0.6838], ["Al", 0.4945, 0.6732, 0.6637], ["Al", 0.8761, 0.4415, 0.7979], ["Al", 0.9294, 0.5098, 0.7086], ["N", 0.8515, 0.2079, 0.6747], ["N", 0.9535, 0.0579, 0.8167], ["N", 0.3152, 0.6218, 0.8271], ["Al", 0.4682, 0.7222, 0.7942], ["N", 0.7908, 0.4812, 0.5244], ["N", 0.5674, 0.8858, 0.4707], ["N", 0.9199, 0.9221, 0.8789], ["N", 0.7035, 0.9147, 0.8301], ["Al", 0.0098, 0.2884, 0.9185], ["Al", 0.6884, 0.8021, 0.489], ["N", 0.3436, 0.7774, 0.7683], ["Al", 0.4284, 0.8276, 0.7313], ["Al", 0.8085, 0.6888, 0.807], ["Al", 0.9737, 0.7771, 0.8678], ["Al", 0.2849, 0.948, 0.5155], ["N", 0.4938, 0.9282, 0.9576], ["Al", 0.6559, 0.0141, 0.4797], ["Al", 0.6531, 0.5556, 0.7938], ["N", 0.7331, 0.9899, 0.6607], ["N", 0.6061, 0.1198, 0.444], ["N", 0.964, 0.7568, 0.6621], ["Al", 0.867, 0.9282, 0.8273], ["Al", 0.5645, 0.2195, 0.4838], ["Al", 0.2938, 0.1454, 0.5677], ["Al", 0.4369, 0.4816, 0.521], ["Al", 0.7025, 0.6057, 0.5149], ["N", 0.2188, 0.07, 0.604], ["N", 0.5863, 0.07, 0.8956], ["Al", 0.2792, 0.0662, 0.7345], ["N", 0.2581, 0.1052, 0.5136], ["N", 0.4241, 0.3888, 0.7218], ["N", 0.3036, 0.5663, 0.7321], ["N", 0.5567, 0.8008, 0.7585], ["N", 0.1529, 0.6248, 0.6651], ["Al", 0.6698, 0.133, 0.7525], ["N", 0.4439, 0.3027, 0.5029], ["Al", 0.3051, 0.0511, 0.6461], ["N", 0.2925, 0.1075, 0.9591], ["N", 0.5727, 0.6058, 0.703], ["Al", 0.8286, 0.3662, 0.4872], ["Al", 0.2071, 0.7265, 0.8359], ["Al", 0.4838, 0.2936, 0.5546], ["N", 0.0298, 0.408, 0.5444], ["Al", 0.1597, 0.2389, 0.6751], ["Al", 0.2611, 0.2774, 0.7917], ["Al", 0.0361, 0.8808, 0.6474], ["Al", 0.8612, 0.7008, 0.6941], ["N", 0.6131, 0.1071, 0.5178], ["N", 0.7464, 0.796, 0.7], ["N", 0.786, 0.9237, 0.4775], ["N", 0.8462, 0.3775, 0.6073], ["N", 0.0696, 0.2439, 0.6322], ["Al", 0.1096, 0.3128, 0.5787], ["N", 0.6807, 0.334, 0.4723], ["N", 0.9066, 0.6591, 0.898], ["Al", 0.6471, 0.8964, 0.7817], ["Al", 0.2599, 0.4204, 0.7328], ["N", 0.6286, 0.4627, 0.6312], ["Al", 0.9273, 0.1465, 0.5351], ["Al", 0.872, 0.0605, 0.6602], ["N", 0.3386, 0.3772, 0.9629], ["N", 0.4215, 0.9317, 0.5343], ["N", 0.9487, 0.3132, 0.8121], ["N", 0.1647, 0.9221, 0.5437], ["Al", 0.6948, 0.2371, 0.6788], ["N", 0.1397, 0.719, 0.7886], ["N", 0.9686, 0.005, 0.6246], ["N", 0.0415, 0.1844, 0.7433], ["Al", 0.1152, 0.0605, 0.5266], ["N", 0.1161, 0.6309, 0.9515], ["N", 0.9309, 0.8416, 0.5504], ["N", 0.567, 0.7832, 0.6329], ["N", 0.4698, 0.0638, 0.6472], ["N", 0.7706, 0.434, 0.8765], ["Al", 0.2966, 0.6222, 0.6825], ["N", 0.4828, 0.045, 0.8282], ["Al", 0.6479, 0.7842, 0.8592], ["N", 0.8427, 0.2639, 0.5262], ["Al", 0.2172, 0.9153, 0.5944], ["Al", 0.0559, 0.6869, 0.6277], ["Al", 0.8574, 0.728, 0.5749], ["N", 0.1375, 0.0489, 0.8862], ["Al", 0.2424, 0.4898, 0.4686], ["N", 0.9092, 0.4147, 0.7469], ["Al", 0.6413, 0.0543, 0.8459], ["N", 0.497, 0.2061, 0.9525], ["N", 0.372, 0.3508, 0.8179], ["N", 0.5748, 0.5205, 0.5075], ["Al", 0.1329, 0.4718, 0.6533], ["Al", 0.0841, 0.9975, 0.714], ["N", 0.9262, 0.0079, 0.7065], ["Al", 0.4484, 0.1573, 0.794], ["N", 0.3819, 0.7483, 0.6888], ["N", 0.1692, 0.3798, 0.7699], ["Al", 0.6533, 0.7098, 0.7306], ["Al", 0.2013, 0.7405, 0.9241], ["Al", 0.2359, 0.6731, 0.5066], ["N", 0.6981, 0.7414, 0.5393], ["Al", 0.7853, 0.6989, 0.9317], ["N", 0.6976, 0.8203, 0.9096], ["Al", 0.4625, 0.5356, 0.7337], ["N", 0.4024, 0.3253, 0.6308], ["N", 0.9536, 0.3869, 0.4615], ["N", 0.214, 0.101, 0.6866], ["Al", 0.8635, 0.1811, 0.8051], ["Al", 0.0803, 0.5421, 0.5668], ["N", 0.3518, 0.9627, 0.8897], ["N", 0.9508, 0.426, 0.9324], ["N", 0.7681, 0.0204, 0.9451], ["Al", 0.5393, 0.297, 0.7311], ["N", 0.9161, 0.5735, 0.8168], ["Al", 0.0834, 0.0992, 0.7867], ["Al", 0.0709, 0.3038, 0.8395], ["Al", 0.7093, 0.8354, 0.6517], ["N", 0.4001, 0.5456, 0.6523], ["N", 0.1088, 0.8156, 0.607], ["Al", 0.8338, 0.902, 0.9196], ["Al", 0.4412, 0.0751, 0.9708], ["Al", 0.6438, 0.2901, 0.818], ["Al", 0.9855, 0.0631, 0.8707], ["N", 0.3266, 0.9015, 0.6303], ["N", 0.1534, 0.5963, 0.4514], ["N", 0.4356, 0.4393, 0.5697], ["N", 0.0543, 0.165, 0.5593], ["N", 0.1614, 0.1928, 0.8205], ["N", 0.5868, 0.9626, 0.5902], ["N", 0.7008, 0.6639, 0.4642], ["N", 0.3283, 0.556, 0.5004], ["Al", 0.799, 0.4238, 0.928], ["Al", 0.3438, 0.2419, 0.9382], ["N", 0.1292, 0.6652, 0.5409], ["N", 0.5716, 0.227, 0.7787], ["N", 0.2349, 0.8798, 0.9495], ["Al", 0.4401, 0.0852, 0.8778], ["N", 0.7062, 0.645, 0.8442], ["Al", 0.6696, 0.5009, 0.6798], ["Al", 0.4849, 0.2027, 0.6236], ["Al", 0.0731, 0.7224, 0.6975], ["N", 0.7367, 0.1797, 0.8365], ["N", 0.7169, 0.4134, 0.7955], ["N", 0.3491, 0.7163, 0.9119], ["N", 0.1247, 0.3052, 0.8866], ["Al", 0.071, 0.1116, 0.6075], ["Al", 0.6916, 0.3463, 0.6075], ["Al", 0.4257, 0.3364, 0.8642], ["Al", 0.8796, 0.3937, 0.5566], ["Al", 0.4043, 0.9061, 0.8412], ["Al", 0.7226, 0.176, 0.5449], ["N", 0.6421, 0.2111, 0.6298], ["N", 0.8108, 0.5643, 0.6771], ["N", 0.9198, 0.7891, 0.8158], ["N", 0.7045, 0.9908, 0.7509], ["Al", 0.4069, 0.4988, 0.819], ["N", 0.3017, 0.8038, 0.4837], ["N", 0.6705, 0.366, 0.7084], ["Al", 0.8837, 0.5144, 0.6332], ["N", 0.8682, 0.8085, 0.9623], ["N", 0.2526, 0.2887, 0.5587], ["Al", 0.6292, 0.9569, 0.9278], ["Al", 0.5149, 0.0382, 0.5521], ["Al", 0.031, 0.3263, 0.7618], ["N", 0.7842, 0.822, 0.6069], ["Al", 0.7685, 0.3526, 0.7471], ["Al", 0.2054, 0.1862, 0.8702], ["Al", 0.66, 0.4028, 0.5225], ["Al", 0.6476, 0.8185, 0.5837], ["Al", 0.4455, 0.844, 0.4954], ["Al", 0.8775, 0.9467, 0.5185], ["N", 0.9748, 0.6534, 0.7303], ["Al", 0.8436, 0.1574, 0.9375], ["Al", 0.2361, 0.017, 0.9242], ["N", 0.9144, 0.186, 0.8902], ["Al", 0.4137, 0.6542, 0.87], ["N", 0.6376, 0.3039, 0.5595], ["N", 0.7412, 0.2722, 0.9284], ["Al", 0.3701, 0.3989, 0.6731], ["N", 0.5747, 0.3067, 0.8694], ["N", 0.2011, 0.3418, 0.4758], ["N", 0.5022, 0.5684, 0.7842], ["Al", 0.2933, 0.2588, 0.5089], ["Al", 0.0575, 0.3685, 0.4964], ["N", 0.4949, 0.7776, 0.8446], ["N", 0.9855, 0.0441, 0.4978], ["N", 0.9789, 0.1932, 0.9588], ["N", 0.3355, 0.1711, 0.7635], ["Al", 0.9984, 0.6754, 0.7831], ["N", 0.4446, 0.1588, 0.5747], ["Al", 0.0782, 0.8013, 0.5555], ["N", 0.8018, 0.2043, 0.7569], ["N", 0.166, 0.4553, 0.602], ["N", 0.3841, 0.9652, 0.7139], ["N", 0.5886, 0.1627, 0.7087], ["Al", 0.8721, 0.9405, 0.5896], ["N", 0.4779, 0.5099, 0.8676], ["N", 0.1267, 0.7763, 0.8782], ["N", 0.953, 0.6101, 0.5955], ["N", 0.7396, 0.5589, 0.9485], ["N", 0.2619, 0.8758, 0.8272], ["Al", 0.1905, 0.9185, 0.8672], ["Al", 0.4753, 0.9076, 0.6233], ["Al", 0.3038, 0.3934, 0.5916], ["Al", 0.3794, 0.858, 0.9268], ["Al", 0.9984, 0.5627, 0.9252], ["Al", 0.9074, 0.1581, 0.7232], ["Al", 0.4907, 0.0588, 0.6975], ["Al", 0.6178, 0.4558, 0.8723], ["N", 0.8219, 0.0506, 0.5557], ["Al", 0.7821, 0.9414, 0.7116], ["N", 0.1605, 0.9888, 0.7594], ["Al", 0.2666, 0.6475, 0.773], ["Al", 0.9361, 0.3087, 0.6461], ["N", 0.353, 0.2116, 0.8867], ["N", 0.7364, 0.6499, 0.7662], ["Al", 0.2163, 0.8585, 0.7791], ["N", 0.1383, 0.8683, 0.6896], ["Al", 0.7941, 0.2692, 0.8759], ["Al", 0.8335, 0.5678, 0.8619], ["N", 0.9882, 0.4439, 0.6651], ["Al", 0.2888, 0.8593, 0.6777]]}, "definitions": "The barrier for holes is the channel's valence edge less the insulator's, and that for electrons is the insulator's conduction edge less the channel's. By our own rule, the glass's valence edge passes over one filled level for every 20 anions, which in oxides usually puts it 0.2 to 0.7 eV under the highest, and with nitrogen can put it further. Its conduction edge passes over up to as many empty levels that are spread over fewer than ten atoms.", "run_times": ["r²SCAN and HSE06 on the channel's crystal in our DFT code (8 atoms): 52 s on 16 vCPUs (AMD EPYC).", "melt, quench and vibrations of the glass with PET-MAD, 6 runs (142 atoms): 3,089 to 3,964 s each on 4 vCPUs (AMD EPYC).", "r²SCAN relaxation of the glass in our DFT code, 6 runs (142 atoms): 77 to 174 s each on 16 vCPUs (AMD EPYC, Intel Xeon).", "levels of the glass in our DFT code, once with HSE06 and twice with dielectric-dependent PBE0, 6 runs (142 atoms): 147 to 551 s each on 16 vCPUs (AMD EPYC, Intel Xeon).", "melt and quench of the insulator on the channel with PET-MAD, 10 runs (314 atoms): 1,014 to 2,041 s each on 16 vCPUs (AMD EPYC, Intel Xeon).", "r²SCAN relaxation of the stack in our DFT code, 10 runs (314 atoms): 336 to 679 s each on 16 vCPUs (AMD EPYC, Intel Xeon)."]}